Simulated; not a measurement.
{"formula": "La2ScAlO6", "space_group": "P2_1/c", "property": "point defect", "of": {"defect": "Mg on Sc's site"}, "method": {"name": "r²SCAN supercell at one k-point, searched from several starting structures in PBEsol, relaxed in VASP, given its energies by single points in our DFT code, corrected for its size, and set against HSE06's band edges", "program": "VASP 6.6.1 for the supercells' structures, with our DFT code for their energies, our DFT code for the band edges and the permittivity, and pydefect 0.10.1 for the correction", "known_error": "Twenty-four acceptors' levels were 0.26 eV from measured ones on average, and mostly too deep, and localised holes were up to 0.8 eV too deep; formation energies were 0.5 eV off for Schottky and Frenkel pairs, nearly all in halides, and a like calculation of neutral oxygen vacancies was 0.8 eV off. All those tests but the oxygen vacancies' had VASP's energies for the supercells, and not our DFT code's. The cells weren't relaxed again in our DFT code, which would usually change the energies only slightly. A capture's relaxation and emission peak are more sensitive to that."}, "notes": ["Charges from +1 to −1 were calculated, in a supercell of 80 atoms whose images lie 11.1 Å apart. There, at one mean-value k-point, away from Γ, VASP relaxed ten defect structures with PBEsol, and then, with r²SCAN, the best at each charge that the defect held. A relaxation stops, often at its first step in the second functional, once it is predicted to gain under 4 meV more in the first or 8 meV in the second, and that gain is counted. One that runs out of steps may have up to 50 meV left. The size correction (after Kumagai and Oba) uses a static permittivity of 26 to 30 by axis.", "The remaining notes are on the crystal's structure and ground state.", "The gap in r²SCAN is typically 20 to 30% too narrow, by our tests."], "caution": "Some of these results are doubtful; see the notes after them.", "structure": {"cell": {"a": 5.555, "b": 5.548, "c": 9.593, "beta": 125.12}, "sites": [["La", "4e", 0.257, 0.0227, 0.7509], ["Sc", "2a", 0, 0, 0], ["Al", "2d", 0.5, 0, 0.5], ["O", "4e", 0.1869, 0.0118, 0.2605], ["O", "4e", 0.2743, 0.7136, 0.0391], ["O", "4e", 0.3273, 0.2322, 0.0394]], "relaxed_in": "r²SCAN", "starting_structure": "a calculated one from the Alexandria database"}, "values": {"host_band_gap_eV": 5.91, "stable_charges": [1, 0, -1], "transition_levels": [{"charges": "+1/0", "above_valence_band_eV": null, "below_conduction_band_eV": null}, {"charges": "0/-1", "above_valence_band_eV": 0.7, "below_conduction_band_eV": 5.21, "kind": "hole localised at the defect"}], "formation_energy_with_fermi_level_at_valence_band_top_eV": {"+1": null, "0": 1.27, "-1": 1.97}, "formation_energy_with_fermi_level_in_mid_gap_eV": -0.99, "growth_for_these_energies": {"favours_the_defect": "most", "chemical_potentials_from_elements_at_0_K_eV": {"Mg": -4.85, "Sc": -8.31}, "in_equilibrium_with": ["the phases into which the crystal would decompose, in its place", "O₂ gas at 1000 K and 1 bar", "solid LaScO₃ from the Materials Project", "solid La₂O₃ from the Materials Project", "solid MgO from the Materials Project"]}, "unpaired_electrons": {"+1": null, "0": 1, "-1": 0}, "capture_of_a_carrier": {"charge_before": 0, "captures": "electron", "zero_phonon_line_eV": 5.21, "relaxation_energy_eV": 0.86, "mean_phonon_energy_meV": 58, "huang_rhys_factor": 14.7, "classical_barrier_to_nonradiative_capture_eV": 5.53, "emission_peak_if_radiative_eV": 4.35, "emission_width_at_300_K_eV": 0.58}}, "ground_state": {"method": "r²SCAN", "program": "our DFT code", "energy_above_hull_meV_per_atom": 17, "magnetic_order": "none"}, "notes_on_the_results": {"notes": ["Aligned by the mean electrostatic potential, HSE06's valence-band top lies 0.74 eV below r²SCAN's, and its conduction-band bottom 0.29 eV above r²SCAN's, whose gap is 4.88 eV with the supercell's settings. Unless it is said below, a deep level stays put while those edges move, so its depth changes by that edge's shift.", "The formation energies and levels are from single points in our DFT code with r²SCAN, at the same k-point, on the structures that VASP relaxed: the perfect cell's and the defect's at charges of +1, 0 and −1, and also as the trapped hole distorts it. The elements' energies are our DFT code's too, as the chemical potentials are. The structures, the spins, the orbitals that decide which states count and the relaxation that follows a capture are VASP's. So are r²SCAN's own gap and band edges above, and the energy by which the perfect crystal traps a carrier, which therefore compares only roughly with the energies here.", "The level (+1/0) isn't settled, since if the localised hole comes out too deep, it comes out too near the valence band. At the level (0/−1) the hole is localised on a single O (one with 1 Al, 4 La and 1 Mg neighbours). Its energy is taken from the orbital that it empties, in the distorted cell with that orbital filled, since r²SCAN would spread it out, and moves with the valence-band top from r²SCAN to HSE06.", "At a charge of −1, it has 6 O at 2.08 Å, where Sc had 6 O at 2.08 Å. At a charge of +1, it has 6 O at 1.93 to 2.11 Å, where Sc had 6 O at 2.08 Å, and one O atom has moved 1.1 Å off its site, and two O have formed a bond of 1.54 Å. At a charge of 0 the defect has the localised hole. 57% of its orbital is on one O, with 16% in all on two more O nearby. The first O's bond to Al, of 1.92 Å, lengthens by 0.03 Å, its bond to Mg, of 2.08 Å, lengthens by 0.05 Å, and its 4 bonds to La, of 2.37 to 3.08 Å, lengthen by between 0.00 and 0.15 Å.", "These energies put the crystal 17 meV per atom above its competing phases of other formulas, which is within the functional's error, so it is taken as level with them, which narrows the chemical potentials' range or fixes them.", "At a charge of 0 the defect can capture an electron from the conduction-band bottom, which frees 5.21 eV. The atoms then move, by 2.4 amu^½ Å in mass-weighted distance, and give 0.86 eV to phonons, so the emission peaks at 4.35 eV. Of that relaxation, 0.34 eV is the correction for the cell's size, mostly for the ions' polarisation beyond it. The motion and its forces are only those within the cell. By the forces that set off that motion, the phonons' mean energy is 58 meV, and so the Huang–Rhys factor is 15. That makes the band 0.53 eV wide at half its height in the cold, and 0.58 eV at 300 K. The two states' parabolas cross 5.5 eV up, which is the classical barrier to capture without light. Any error in HSE06's gap passes into these energies. Stiff modes rule the phonons' mean energy, so the Huang–Rhys factor is a lower bound. The electron is taken from its band's edge, though by this method it first traps itself in this crystal, by 0.56 eV, which would lower the zero-phonon line by as much. In our tests in GaN, this method's emission peaks were 0.15 to 0.9 eV too low.", "Much of the conduction-band bottom lies on La, whose 4f levels r²SCAN misplaces, so the defect's levels are less sure than usual.", "By this method a hole also traps itself in the perfect crystal, by at least 0.32 eV, so no more than the rest of its depth binds it to the defect.", "O₂ is taken as no richer than at 1000 K and 1 bar, and all else is at 0 K. With the Fermi level less than 3.94 eV below the conduction-band bottom its energy is below zero, so it would form until it had pushed the Fermi level back.", "The charge 0 is stable by only 0.16 eV, which is within this method's error, so it may not be stable at all. This Mg has no valence electron left to give once the defect's charge is −1, so at +1 the further holes are on the host's atoms. Only the nearest neighbours are listed, so longer bonds may be left out. HSE06 often makes so wide a gap too narrow, by a few tenths of an eV or, in the widest, by over 2 eV, so levels may lie further from one edge or both than is given, and one just inside the true gap may be missed. The edges' error also passes into the formation energies of charged states, and of those with a shallow or localised carrier.", "With two or more holes, this defect may have a lower structure than the search found, since two O atoms can then bond, and not every pair was tried. So the values that this is likeliest to change aren't given, and the others are for the structures that were found."]}, "run_times": {"this_property": ["Our DFT code, r²SCAN single point (20 atoms, 36 k-points): 9 s on 4 vCPUs (Intel Xeon).", "Our DFT code, HSE06 single point with band energies (20 atoms, 24 k-points, bands at 4 k-points): 1.7 min on 16 vCPUs (AMD EPYC).", "Our DFT code, r²SCAN single point with band energies (20 atoms, 72 k-points, bands at 4 k-points): 17 s on 4 vCPUs (Intel Xeon).", "Our DFT code, r²SCAN DFPT Γ-point phonons, permittivity and Born charges with their ground state (20 atoms, 36 k-points, further k-points of its own for the field's response): 44 s on 16 vCPUs (AMD EPYC).", "pydefect, finite-size charge corrections, 16 runs: 2 to 4 s each on 4 vCPUs, summing to 40 s.", "Our DFT code, r²SCAN single point, 5 runs (80 atoms, 1 k-point): from 23 s to 58 s (both of those: charged cell) on 4 vCPUs (Intel Xeon), summing to 3.1 min.", "Our DFT code, r²SCAN single point with band energies (20 atoms, 72 k-points, bands at 14 k-points): 41 s on 4 vCPUs (Intel Xeon).", "Its runs, timed or not, include those on the perfect crystal, and any on an element, but not those behind its hull of competing phases."]}}